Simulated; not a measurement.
{"material": "β-Al₁.₅In₀.₂₅Ga₀.₂₅O₃/β-Al₀.₅Ga₁.₅O₃ on β-Ga₂O₃(001)", "family": "junctions of β-Ga₂O₃'s alloys", "design": {"substrate": "beta-Ga2O3", "face": "001", "first": "beta-Al1.5In0.25Ga0.25O3", "second": "beta-Al0.5Ga1.5O3"}, "junction": "β-Al₁.₅In₀.₂₅Ga₀.₂₅O₃/β-Al₀.₅Ga₁.₅O₃ on β-Ga₂O₃(001)", "structure": "β-gallia", "substrate": "β-Ga₂O₃", "face": "(001)", "method": {"program": "dft", "version": "0.2.0 for most permittivities and relaxations of superlattices", "settings": "PAW at 520 eV. Each layer is relaxed in r²SCAN as a strained bulk crystal. Its band edges are those of a dielectric-dependent hybrid, which is PBE0 with its share of exact exchange set once to the inverse of the layer's electronic permittivity in r²SCAN. r²SCAN adds the shifts from a finer k-mesh and from spin–orbit coupling. The potentials at the atoms of an r²SCAN superlattice line up the two layers, whose middles are held while the interfaces relax, and the barriers are the mean of its two interfaces'."}, "check_against_measurements": {"summary": "The barrier for electrons was compared with 10 measured junctions of β-(Al,Ga)₂O₃ on β-Ga₂O₃ (Bhuiyan et al., 2020, 2021 and 2023; Wakabayashi et al., 2018), each a valence offset from photoemission plus measured gaps, with up to 52% Al, which was rounded to eighths. Its mean error was 0.07 eV in a value and 0.12 eV in a change between two junctions, but nine of the ten come from one laboratory and are uncertain by 0.15 to 0.2 eV, and four are on (100), which isn't offered here since its calculated value depends by up to 0.2 eV on where the alloy's cell is cut. The barrier for holes, on which the type of alignment rests, failed its check, and the face's effect, alloys with In or more Al, other substrates and the gaps are unchecked.", "properties": {"barrier for electrons": {"bar": "met", "least_change_taken_as_resolved": "0.2 eV"}}, "failed": {"barrier for holes": "an error in a change of 0.133 eV, against a bar of 0.06 and 0.125 for predicting no change"}}, "warnings": "An alloy is one small ordered cell, the interfaces are undoped, and the atoms don't vibrate. Whether a layer could be grown, or would relax its strain, separate or take another structure, is untested.", "definitions": "The barrier for electrons is the second layer's conduction edge less the first's, and that for holes is the first's valence edge less the second's. Of the four methods, the last is the result, and the only one that the check against measurements speaks of. The substrate only sets the lattice in the plane. Strain is positive under tension, against a lattice that in an alloy is interpolated linearly between calculated ones.", "barriers_from_the_first_layer_into_the_second_eV": {"r²SCAN": {"electrons": -0.484, "holes": -0.046}, "HSE06": {"electrons": -0.409, "holes": -0.078}, "dielectric-dependent hybrid": {"electrons": -0.519, "holes": -0.299}, "that hybrid with spin–orbit coupling": {"electrons": -0.52, "holes": -0.299}}, "calculated_alignment": "straddling (type I)", "layers": [{"material": "β-Al₁.₅In₀.₂₅Ga₀.₂₅O₃", "is_an_ordered_model_of_an_alloy": true, "strains_along_the_cell_vectors_in_the_plane_percent": [1.26, 1.67], "principal_strains_in_the_plane_percent": [1.26, 1.67], "strain_along_the_growth_percent": -0.44, "mean_bonds_A": {"In–O": 2.14, "Al–O": 1.965, "Al–O in tetrahedra": 1.787, "Ga–O in tetrahedra": 1.836}, "electronic_permittivity_r2scan": 3.22, "share_of_exact_exchange": 0.311, "orbitals_of_the_edges_r2scan": {"valence": {"O 2p": 0.978, "Al 3p": 0.014}, "conduction": {"O 2s": 0.275, "O 2p": 0.114, "In 5s": 0.211, "Al 3s": 0.206, "Al 3p": 0.02, "Ga 4s": 0.166}}, "gap_eV": {"r²SCAN": 3.761, "HSE06": 4.844, "dielectric-dependent hybrid": 6.209, "that hybrid with spin–orbit coupling": 6.21}, "structure_before_relaxing_A": {"symbols": ["O", "O", "O", "O", "O", "O", "O", "O", "O", "O", "O", "O", "In", "Al", "Al", "Al", "Al", "Al", "Al", "Ga"], "cell": [[12.254, 0.0, 0.0], [0.0, 3.039, 0.0], [-1.323737, 0.0, 5.512489]], "positions": [[1.876299, 0.0, 0.606374], [8.003299, 1.5195, 0.606374], [5.737784, 0.0, 1.41671], [11.864784, 1.5195, 1.41671], [9.555585, 0.0, 2.408958], [3.428585, 1.5195, 2.408958], [1.374678, 0.0, 3.103531], [7.501678, 1.5195, 3.103531], [5.19248, 0.0, 4.095779], [-0.93452, 1.5195, 4.095779], [9.053964, 0.0, 4.906115], [2.926964, 1.5195, 4.906115], [7.671987, 0.0, 1.730922], [1.544987, 1.5195, 1.730922], [3.258277, 0.0, 3.781567], [9.385277, 1.5195, 3.781567], [10.879774, 0.0, 1.13006], [4.752774, 1.5195, 1.13006], [0.050489, 0.0, 4.382429], [6.177489, 1.5195, 4.382429]]}, "structure_after_relaxing_A": {"symbols": ["O", "O", "O", "O", "O", "O", "O", "O", "O", "O", "O", "O", "In", "Al", "Al", "Al", "Al", "Al", "Al", "Ga"], "cell": [[12.254, 0.0, 0.0], [0.0, 3.039, 0.0], [-1.327297, 0.0, 5.536211]], "positions": [[1.778498, -0.0, 0.619462], [8.036559, 1.5195, 0.446779], [5.494121, -0.0, 1.317706], [11.905941, 1.5195, 1.469155], [9.747141, 0.0, 2.512076], [3.322596, 1.5195, 2.342003], [1.352571, -0.0, 3.151841], [7.608629, 1.5195, 3.296823], [5.054987, -0.0, 3.994982], [-0.833032, 1.5195, 4.171937], [9.298006, 0.0, 5.017751], [2.930978, 1.5195, 4.856803], [7.639269, -0.0, 1.774129], [1.495725, 1.5195, 1.746437], [3.176817, -0.0, 3.73032], [9.554209, 1.5195, 3.902682], [11.007252, 0.0, 1.213133], [4.597473, 1.5195, 1.055332], [0.055614, 0.0, 4.427047], [6.043674, 1.5195, 4.31571]]}}, {"material": "β-Al₀.₅Ga₁.₅O₃", "is_an_ordered_model_of_an_alloy": true, "strains_along_the_cell_vectors_in_the_plane_percent": [0.92, 1.06], "principal_strains_in_the_plane_percent": [0.92, 1.06], "strain_along_the_growth_percent": -0.59, "mean_bonds_A": {"Al–O": 1.951, "Ga–O": 1.999, "Ga–O in tetrahedra": 1.849}, "electronic_permittivity_r2scan": 3.57, "share_of_exact_exchange": 0.28, "orbitals_of_the_edges_r2scan": {"valence": {"O 2p": 0.985, "Ga 3d": 0.01}, "conduction": {"O 2s": 0.305, "O 2p": 0.045, "Al 3s": 0.077, "Ga 4s": 0.563, "Ga 4p": 0.009}}, "gap_eV": {"r²SCAN": 3.231, "HSE06": 4.358, "dielectric-dependent hybrid": 5.39, "that hybrid with spin–orbit coupling": 5.391}, "structure_before_relaxing_A": {"symbols": ["O", "O", "O", "O", "O", "O", "O", "O", "O", "O", "O", "O", "Al", "Ga", "Al", "Ga", "Ga", "Ga", "Ga", "Ga"], "cell": [[12.254, 0.0, 0.0], [0.0, 3.039, 0.0], [-1.37286, 0.0, 5.559952]], "positions": [[1.870895, 0.0, 0.611595], [7.997895, 1.5195, 0.611595], [5.725159, 0.0, 1.428908], [11.852159, 1.5195, 1.428908], [9.534118, 0.0, 2.429699], [3.407118, 1.5195, 2.429699], [1.347022, 0.0, 3.130253], [7.474022, 1.5195, 3.130253], [5.155981, 0.0, 4.131044], [-0.971019, 1.5195, 4.131044], [9.010245, 0.0, 4.948357], [2.883245, 1.5195, 4.948357], [7.656562, 0.0, 1.745825], [1.529562, 1.5195, 1.745825], [3.224578, 0.0, 3.814127], [9.351578, 1.5195, 3.814127], [10.869704, 0.0, 1.13979], [4.742704, 1.5195, 1.13979], [0.011436, 0.0, 4.420162], [6.138436, 1.5195, 4.420162]]}, "structure_after_relaxing_A": {"symbols": ["O", "O", "O", "O", "O", "O", "O", "O", "O", "O", "O", "O", "Al", "Ga", "Al", "Ga", "Ga", "Ga", "Ga", "Ga"], "cell": [[12.254, 0.0, 0.0], [0.0, 3.039, 0.0], [-1.407166, 0.0, 5.559768]], "positions": [[1.867598, 0.0, 0.611513], [7.915842, 1.5195, 0.636175], [5.770689, 0.0, 1.440242], [11.859585, 1.5195, 1.445513], [9.446113, -0.0, 2.381361], [3.41795, 1.5195, 2.460715], [1.400721, 0.0, 3.178407], [7.428883, 1.5195, 3.099052], [5.076145, -0.0, 4.119525], [-1.012752, 1.5195, 4.114254], [8.979236, -0.0, 4.948254], [2.930992, 1.5195, 4.923593], [7.609918, -0.0, 1.73803], [1.535847, 1.5195, 1.765128], [3.236915, 0.0, 3.821738], [9.310986, 1.5195, 3.79464], [10.857076, 0.0, 1.156322], [4.765318, 1.5195, 1.150138], [-0.010243, 0.0, 4.403445], [6.081516, 1.5195, 4.40963]]}}], "superlattice": {"thicknesses_A": {"β-Al₀.₅Ga₁.₅O₃": 13.9, "β-Al₁.₅In₀.₂₅Ga₀.₂₅O₃": 13.8}, "atoms_held": [1, 4, 7, 10, 13, 16, 19, 21, 23, 25, 26, 28, 31, 34, 37, 39, 41, 44, 46, 48, 51, 53, 54, 56, 58, 60, 63, 66, 69, 72, 75, 78, 80, 82, 85, 88, 91, 93, 95, 98], "structure_before_relaxing_A": {"symbols": ["O", "O", "O", "O", "O", "O", "O", "O", "O", "O", "O", "O", "O", "O", "O", "O", "O", "O", "O", "O", "O", "O", "O", "O", "O", "O", "O", "O", "O", "O", "Al", "Al", "Al", "Ga", "Ga", "Ga", "Al", "Al", "Ga", "Ga", "Ga", "Ga", "Ga", "Ga", "Ga", "Ga", "Ga", "Ga", "Ga", "Ga", "O", "O", "O", "O", "O", "O", "O", "O", "O", "O", "O", "O", "O", "O", "O", "O", "O", "O", "O", "O", "O", "O", "O", "O", "O", "O", "O", "O", "O", "O", "In", "In", "Al", "Al", "Al", "Al", "Al", "Al", "Al", "Al", "Al", "Al", "Al", "Al", "Al", "Al", "Al", "Ga", "Ga", "Ga"], "cell": [[12.254, 0.0, 0.0], [0.0, 3.039, 0.0], [5.417842, 0.0, 27.739948]], "positions": [[1.867598, 0.0, 0.611513], [12.714432, 0.0, 6.171281], [11.307266, 0.0, 11.731049], [7.915842, 1.5195, 0.636175], [6.508676, 1.5195, 6.195943], [5.10151, 1.5195, 11.755711], [5.770689, 0.0, 1.440242], [4.363523, 0.0, 7.00001], [2.956357, 0.0, 12.559778], [11.859585, 1.5195, 1.445513], [10.452419, 1.5195, 7.005281], [9.045253, 1.5195, 12.565049], [9.446113, 0.0, 2.381361], [8.038947, 0.0, 7.941129], [6.631781, 0.0, 13.500897], [3.41795, 1.5195, 2.460715], [2.010784, 1.5195, 8.020483], [12.857618, 1.5195, 13.580251], [1.400721, 0.0, 3.178407], [12.247555, 0.0, 8.738175], [7.428883, 1.5195, 3.099052], [6.021717, 1.5195, 8.65882], [5.076145, 0.0, 4.119525], [3.668979, 0.0, 9.679293], [11.241248, 1.5195, 4.114254], [9.834082, 1.5195, 9.674022], [8.979236, 0.0, 4.948254], [7.57207, 0.0, 10.508022], [2.930992, 1.5195, 4.923593], [13.777826, 1.5195, 10.483361], [7.609918, 0.0, 1.73803], [6.202752, 0.0, 7.297798], [4.795586, 0.0, 12.857566], [1.535847, 1.5195, 1.765128], [12.382681, 1.5195, 7.324896], [10.975515, 1.5195, 12.884664], [3.236915, 0.0, 3.821738], [14.083749, 0.0, 9.381506], [9.310986, 1.5195, 3.79464], [7.90382, 1.5195, 9.354408], [10.857076, 0.0, 1.156322], [9.44991, 0.0, 6.71609], [8.042744, 0.0, 12.275858], [4.765318, 1.5195, 1.150138], [3.358152, 1.5195, 6.709906], [14.204986, 1.5195, 12.269674], [12.243757, 0.0, 4.403445], [10.836591, 0.0, 9.963213], [6.081516, 1.5195, 4.40963], [4.67435, 1.5195, 9.969398], [9.850935, 0.0, 17.286988], [8.523638, 0.0, 22.823199], [3.854996, 1.5195, 17.114305], [14.781699, 1.5195, 22.650516], [13.566558, 0.0, 17.985232], [12.239261, 0.0, 23.521443], [7.724378, 1.5195, 18.136681], [6.397081, 1.5195, 23.672892], [5.565578, 0.0, 19.179602], [16.492281, 0.0, 24.715813], [11.395033, 1.5195, 19.009529], [10.067736, 1.5195, 24.54574], [10.752305, 0.0, 14.283156], [9.425008, 0.0, 19.819367], [8.097711, 0.0, 25.355578], [4.754363, 1.5195, 14.428138], [15.681066, 1.5195, 19.964349], [14.353769, 1.5195, 25.50056], [14.454721, 0.0, 15.126297], [13.127424, 0.0, 20.662508], [11.800127, 0.0, 26.198719], [8.566702, 1.5195, 15.303252], [7.239405, 1.5195, 20.839463], [5.912108, 1.5195, 26.375674], [6.44374, 0.0, 16.149066], [5.116443, 0.0, 21.685277], [16.043146, 0.0, 27.221488], [12.330712, 1.5195, 15.988118], [11.003415, 1.5195, 21.524329], [9.676118, 1.5195, 27.06054], [15.711706, 0.0, 18.441655], [14.384409, 0.0, 23.977866], [9.568162, 1.5195, 18.413963], [8.240865, 1.5195, 23.950174], [12.576551, 0.0, 14.861635], [11.249254, 0.0, 20.397846], [9.921957, 0.0, 25.934057], [6.699943, 1.5195, 15.033997], [5.372646, 1.5195, 20.570208], [16.299349, 1.5195, 26.106419], [6.825689, 0.0, 17.880659], [5.498392, 0.0, 23.41687], [12.66991, 1.5195, 17.722858], [11.342613, 1.5195, 23.259069], [9.455348, 0.0, 15.558362], [8.128051, 0.0, 21.094573], [6.800754, 0.0, 26.630784], [3.189408, 1.5195, 15.447025], [14.116111, 1.5195, 20.983236], [12.788814, 1.5195, 26.519447]]}, "structure_after_relaxing_A": {"symbols": ["O", "O", "O", "O", "O", "O", "O", "O", "O", "O", "O", "O", "O", "O", "O", "O", "O", "O", "O", "O", "O", "O", "O", "O", "O", "O", "O", "O", "O", "O", "Al", "Al", "Al", "Ga", "Ga", "Ga", "Al", "Al", "Ga", "Ga", "Ga", "Ga", "Ga", "Ga", "Ga", "Ga", "Ga", "Ga", "Ga", "Ga", "O", "O", "O", "O", "O", "O", "O", "O", "O", "O", "O", "O", "O", "O", "O", "O", "O", "O", "O", "O", "O", "O", "O", "O", "O", "O", "O", "O", "O", "O", "In", "In", "Al", "Al", "Al", "Al", "Al", "Al", "Al", "Al", "Al", "Al", "Al", "Al", "Al", "Al", "Al", "Ga", "Ga", "Ga"], "cell": [[12.254, 0.0, 0.0], [0.0, 3.039, 0.0], [5.417842, 0.0, 27.739948]], "positions": [[1.842472, 0.0, 0.563355], [12.714432, 0.0, 6.171281], [11.289619, -0.0, 11.746651], [7.89478, 1.5195, 0.663029], [6.508676, 1.5195, 6.195943], [5.157224, 1.5195, 11.771214], [5.760763, 0.0, 1.409542], [4.363523, 0.0, 7.00001], [3.007719, 0.0, 12.587], [11.864278, 1.5195, 1.498949], [10.452419, 1.5195, 7.005281], [9.037151, 1.5195, 12.546629], [9.443164, 0.0, 2.380625], [8.038947, 0.0, 7.941129], [6.696595, 0.0, 13.59599], [3.411982, 1.5195, 2.440612], [2.010784, 1.5195, 8.020483], [12.841368, 1.5195, 13.562715], [1.403851, 0.0, 3.174458], [12.247555, 0.0, 8.738175], [7.425171, 1.5195, 3.104207], [6.021717, 1.5195, 8.65882], [5.075804, -0.0, 4.10484], [3.668979, 0.0, 9.679293], [11.236901, 1.5195, 4.130571], [9.834082, 1.5195, 9.674022], [8.979236, 0.0, 4.948254], [7.566248, -0.0, 10.512212], [2.930992, 1.5195, 4.923593], [13.792865, 1.5195, 10.495064], [7.598545, 0.0, 1.768401], [6.202752, 0.0, 7.297798], [4.8806, 0.0, 12.894696], [1.538557, 1.5195, 1.739358], [12.382681, 1.5195, 7.324896], [10.945806, 1.5195, 12.901856], [3.227805, 0.0, 3.819186], [14.083749, 0.0, 9.381506], [9.319728, 1.5195, 3.800815], [7.90382, 1.5195, 9.354408], [10.87645, -0.0, 1.173907], [9.44991, 0.0, 6.71609], [8.035941, -0.0, 12.286609], [4.747218, 1.5195, 1.124571], [3.358152, 1.5195, 6.709906], [14.228608, 1.5195, 12.281224], [12.243757, 0.0, 4.403445], [10.834537, -0.0, 9.97544], [6.081516, 1.5195, 4.40963], [4.682246, 1.5195, 9.985705], [9.815753, -0.0, 17.270746], [8.523638, 0.0, 22.823199], [3.889107, 1.5195, 17.103859], [14.781699, 1.5195, 22.650516], [13.566558, 0.0, 17.985232], [12.228505, 0.0, 23.517731], [7.724378, 1.5195, 18.136681], [6.399896, 1.5195, 23.68608], [5.565578, 0.0, 19.179602], [16.478102, 0.0, 24.687048], [11.395033, 1.5195, 19.009529], [10.083458, 1.5195, 24.558616], [10.77863, -0.0, 14.339694], [9.425008, 0.0, 19.819367], [8.118636, 0.0, 25.359472], [4.74117, 1.5195, 14.258311], [15.681066, 1.5195, 19.964349], [14.335953, 1.5195, 25.518523], [14.493302, -0.0, 15.188906], [13.127424, 0.0, 20.662508], [11.860683, 0.0, 26.237996], [8.502581, 1.5195, 15.239256], [7.239405, 1.5195, 20.839463], [5.891904, 1.5195, 26.370846], [6.395584, -0.0, 16.128932], [5.116443, 0.0, 21.685277], [15.971209, 0.0, 27.121031], [12.33555, 1.5195, 16.020345], [11.003415, 1.5195, 21.524329], [9.741582, 1.5195, 27.067406], [15.711706, 0.0, 18.441655], [14.344442, -0.0, 23.983706], [9.568162, 1.5195, 18.413963], [8.252745, 1.5195, 23.956054], [12.632276, -0.0, 14.924781], [11.249254, 0.0, 20.397846], [9.973208, 0.0, 25.946726], [6.596375, 1.5195, 14.99381], [5.372646, 1.5195, 20.570208], [16.280519, 1.5195, 26.040453], [6.815597, -0.0, 17.865942], [5.498392, 0.0, 23.41687], [12.681319, 1.5195, 17.737366], [11.342613, 1.5195, 23.259069], [9.407147, -0.0, 15.540334], [8.128051, 0.0, 21.094573], [6.798171, -0.0, 26.599134], [3.262955, 1.5195, 15.401678], [14.116111, 1.5195, 20.983236], [12.833009, 1.5195, 26.651098]]}}, "run_times": ["r²SCAN relaxation of a strained layer in the DFT code, 2 runs (20 atoms): 18 to 46 s each on 16 vCPUs (AMD EPYC).", "r²SCAN bands and permittivity of a strained layer in the DFT code, 2 runs (20 atoms): 69 to 144 s each on 16 vCPUs (AMD EPYC, Intel Xeon).", "r²SCAN, HSE06, dielectric-dependent hybrid and spin–orbit levels of a strained layer in the DFT code, 2 runs (20 atoms): 55 to 126 s each on 16 vCPUs (AMD EPYC, Intel Xeon).", "r²SCAN relaxation of the superlattice (100 atoms): 102 s on 16 vCPUs (AMD EPYC)."]}